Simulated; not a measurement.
{"formula": "KYb(C2O4)2·4H2O", "space_group": "C2/c", "property": "lattice thermal conductivity", "of": {"temperature_K": 600}, "method": {"name": "the phonons' Boltzmann equation with three-phonon, four-phonon and isotope scattering but none by spins, and wave-like tunnelling between branches, on forces from r²SCAN+rVV10", "program": "The DFT code, phono3py 4.13 and FourPhonon 1.3, with our own scripts for the force constants", "known_error": "In our tests near 300 K, some in PBEsol, crystals that were too anharmonic for this method or had imaginary modes came out at 0.3 to 4 times the measured value."}, "notes": ["The forces are those of the antiferromagnetic state that was calculated, at 0 K. Heat that the spins carry is left out, and so is their scattering of phonons. That scattering would lower the lattice's part, above all where the spins are disordered. In our test at 300 K, MnF₂, MnO and MnTe, and NiO and Fe₂O₃ with a U, came out at 0.7 to 1.4 times their measured conductivities, but Cr₂O₃ at 3.4 times.", "An element's sites are numbered in the order in which the structure lists them.", "Wavevectors q are in the reciprocal axes of the conventional cell.", "The values leave out spin–orbit coupling.", "The remaining notes are on the crystal's structure and ground state.", "r²SCAN binds trivalent Yb too weakly, by about 0.6 eV for each Yb atom beyond its usual error, and divalent YbCl₂ by 0.4, in our tests against measurement. It also puts Yb's filled 4f levels too high, which narrows the gap of a compound of divalent Yb or closes it.", "Beside the open 4f shell of trivalent Ce, Eu or Yb, the gap in r²SCAN+rVV10 usually opens at the 4f levels, and was 4 to 8 times too narrow in our tests on five oxides.", "With spin–orbit coupling a gap in r²SCAN+rVV10 is usually too narrow, so it needn't be nearer the real one than the gap without.", "r²SCAN+rVV10 can choose the wrong magnetic order, or give one to a crystal that really has none."], "caution": "Some of these results are doubtful; see the notes after them.", "structure": {"cell": {"a": 15.271, "b": 8.665, "c": 11.238, "beta": 132.36}, "sites": [["K", "4e", 0, 0.1265, 0.25], ["Yb", "4e", 0, 0.6274, 0.25], ["H", "8f", 0.1052, 0.1499, 0.0963], ["H", "8f", 0.1743, 0.006, 0.6667], ["H", "8f", 0.2373, 0.2604, 0.6538], ["H", "8f", 0.2476, 0.3801, 0.417], ["C", "8f", 0.0127, 0.4188, 0.0357], ["C", "8f", 0.2272, 0.167, 0.9711], ["O", "8f", 0.0144, 0.3118, 0.9616], ["O", "8f", 0.0298, 0.4068, 0.1606], ["O", "8f", 0.1182, 0.1512, 0.8571], ["O", "8f", 0.1628, 0.0932, 0.1964], ["O", "8f", 0.1961, 0.1698, 0.5844], ["O", "8f", 0.196, 0.438, 0.9549]], "relaxed_in": "r²SCAN+rVV10", "starting_structure": "a measured one from the Crystallography Open Database"}, "values": {"conductivity_W_per_m_K": null}, "ground_state": {"method": "r²SCAN+rVV10", "program": "dft", "energy_above_hull_meV_per_atom": 33, "magnetic_order": "antiferromagnetic", "kind_of_order_is_decided_in_this_method": false}, "notes_on_the_results": {"notes": ["The conductivity isn't settled, since at 600 K the calculated widths of its phonons are on average 51.2% of their frequencies, counting none as over 100%, and we trust this perturbation theory only up to 8%. Without four-phonon scattering, whose calculated rates are unsure once they are so high, the mean width would be 9.6%. The fitted force constants give no imaginary phonon.", "The solution itself came to 2.06 W/(m K), as a mean over directions. That and the figures below may be far off, and count as no values. In our tests, crystals that were too anharmonic mostly came out at 0.4 to 0.9 times their measured conductivities, but CuI at 4 times. The force constants were fitted to the forces in 70 randomly displaced supercells, with Born charges found by perturbation theory with PBEsol+U, on the crystal as relaxed in that, with a U of 5.4 eV on Yb.", "By direction, the solution came to 1.47 W/(m K) along a, 2.84 along b and 1.64 along c, and its principal values are 1.47, 1.87 and 2.84. The lowest lies 6° from a.", "The heat capacity is 2.86 MJ/(m³ K). In displacements as large as classical thermal motion's, the cubic forces are 23% of the harmonic ones. The strongest bonds set that figure, which says little of a loosely held atom. Over all the modes, most of which carry little heat, the phonons' widths are on average 51.2% of their frequencies, and would be 9.6% without four-phonon scattering. Four-phonon collisions make 56% of the scattering of those that carry the heat.", "Half of the heat is carried by phonons below 32 cm⁻¹, and nine tenths below 248, in a spectrum that reaches 3669 and whose widest gap runs from 1744 to 3383. Half is carried by free paths of over 1.2 nm, in modes that hold 0.37% of the heat capacity. Half is carried by phonons that are faster than 1.9 km/s, and half by those that live longer than 0.82 ps. These medians follow whichever modes still carry the heat, so more scattering can raise them.", "By frequency, in steps of 50 cm⁻¹ from zero, the shares of the heat are 65, 14, 5, 4, 2 and 6%, with 4% above 300. By branch, counted from the lowest at each wavevector, the first 6 carry 24, 32, 11, 2, 1 and 1%, and the other 150 together 28%.", "These are the 8 modes with the largest shares of the heat on this mesh of 90 wavevectors, each with its number of equivalent wavevectors, its frequency, speed and lifetime, and their joint share: branch 2 at q = (0, 1/5, 0), ×2, 18 cm⁻¹, 2.1 km/s, 5.5 ps, 7.9%; branch 2 at q = (1/3, 0, 0), ×2, 20 cm⁻¹, 2.3 km/s, 3.2 ps, 7.7%; branch 3 at q = (0, 1/5, 0), ×2, 28 cm⁻¹, 3.3 km/s, 1.8 ps, 6.0%; branch 1 at q = (1/3, 0, 0), ×2, 12 cm⁻¹, 1.9 km/s, 3.0 ps, 4.7%; branch 2 at q = (1/3, 1/5, 0), ×4, 29 cm⁻¹, 2.1 km/s, 1.4 ps, 4.3%; branch 1 at q = (1/3, 1/5, 0), ×4, 20 cm⁻¹, 2.0 km/s, 1.2 ps, 3.5%; branch 1 at q = (1/3, 1/5, −1/3), ×4, 19 cm⁻¹, 1.8 km/s, 1.4 ps, 3.1%; branch 2 at q = (1/3, 1/5, −1/3), ×4, 30 cm⁻¹, 2.0 km/s, 0.86 ps, 2.5%. The modes nearest Γ also stand for the longer waves that the mesh misses, so their shares, and those of the lowest frequencies, depend on the mesh. The four-phonon rates are sampled at random, so the lifetime and share of a mode that is scattered mostly that way can be far off.", "It would be 8% higher without four-phonon scattering, the same with one isotope of each element, and the same by relaxation times. Tunnelling between modes gives 96% of it, or 2.0 W/(m K), which is left out of the shares of the heat above. In grains of 100 nm, whose walls scatter every phonon, it is 2.06 W/(m K), or 100% as much. That includes 2.0 W/(m K) of tunnelling, which was calculated again with the walls' scattering added to the modes' widths. Of the heat in those grains, tunnelling aside, half is carried below 32 cm⁻¹ and nine tenths below 249, and the lowest three branches carry 67%. With tunnelling, the conductivity within such a grain is 1.47 W/(m K) along a, 2.84 along b and 1.64 along c. Tunnelling isn't calculated again for the mean values without four-phonon scattering and with one isotope of each element, but is held at 2.0 W/(m K).", "By the fitted force constants, the lowest optical mode at Γ is 50 cm⁻¹, with 75% of its kinetic energy on O (24% on O1 and 18% on O6) and 23% on C (12% on C1 and 11% on C2); and the lowest mode of the waves that double the cell, at the zone-boundary point q = (1, 0, 0), is 31 cm⁻¹, moving the atoms mostly along c, with 52% of its kinetic energy on Yb and 34% on O (11% on O3). Under 40 cm⁻¹ the fit can be off by tens of cm⁻¹, and can hide a weak instability. A mode can be low because its atoms are heavy, so these shares needn't show which atom is held most loosely.", "At 600 K its phonons are strongly damped. Heat then also shifts their frequencies, which is left out, and can change the value by a third or more. The widths and the four-phonon share may be too high, and the conductivity too low, since the crystal has stiff bonds, with phonons up to 3669 cm⁻¹, and where such bonds swing, as in a molecular ion, this method can overstate four-phonon scattering. Hydrogen's zero-point motion is large, and its effect on the force constants is left out. In our test, r²SCAN gave LiH 1.5 times its measured conductivity, and NaH 3 times a pressed pellet's.", "Its stability wasn't tested further by a spectrum from frozen waves.", "The remaining notes are on the crystal's structure and ground state.", "The crystal's relaxation began in space group I4_1/a with 52 atoms in the primitive cell, and didn't keep that symmetry.", "The magnetic order is undecided, since the lowest states are too close to rank with confidence.", "The gap depends on the order: in r²SCAN+rVV10 and on the same k-points, another state, with a net moment of 1.0 μB per formula unit, has a gap that is 0.13 eV narrower."]}, "run_times": {"this_property": ["Drawing of randomly displaced supercells: 10 s on 4 vCPUs (AMD EPYC).", "r²SCAN+rVV10 single point, 74 runs (spin-polarised): from 59 s (156 atoms, 4 k-points) to 7.0 min (208 atoms, 2×2×2 k-mesh) on 16 vCPUs, summing to 3.8 h.", "PBEsol+U single point, 2 runs (52 atoms, 18 k-points, spin-polarised): 31 to 61 s each on 16 vCPUs (Intel Xeon).", "PBEsol+U search for the lowest filling of the orbitals (52 atoms, 9 k-points, spin-polarised, light settings): 5.4 min on 4 vCPUs (Intel Xeon).", "PBEsol+U relaxation, 3 runs (52 atoms, spin-polarised): from 4.0 min (18 k-points, 4 steps) to 12 min (18 k-points, 15 steps) on 16 vCPUs (Intel Xeon), summing to 25 min.", "PBEsol+U single point with band energies, 2 runs (52 atoms, 96 k-points, spin-polarised): 4.0 min (bands at 47 k-points) and 4.0 min (bands at 38 k-points) on 16 vCPUs (Intel Xeon).", "PBEsol+U DFPT permittivity and Born charges with their ground state (52 atoms, 45 k-points, 96-point k-mesh for the field's response in a reduced basis, spin-polarised): 18 min on 32 vCPUs (Intel Xeon).", "phono3py and FourPhonon, phonon Boltzmann transport with three-phonon scattering and randomly sampled four-phonon processes, after a fit of force constants to given forces (52 atoms, 90 three-phonon q-points): 28 min on 16 vCPUs (AMD EPYC).", "Together these used 87 vCPU-hours."]}}